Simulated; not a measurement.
{"formula": "C6H12N2S4", "space_group": "C2/m", "property": "Bader charges", "method": {"name": "r²SCAN+rVV10, with Bader's analysis of the density", "program": "our DFT code", "known_error": "In our tests on over 100 crystals, our DFT code's and VASP's mean charges of an element differed by 0.01 e in the median, and by about 0.3 e at most, in perchlorates, where our DFT code's match a calculation with all the electrons."}, "notes": ["Sites are numbered by element in the order of the structure's list, and are given only where an element's atoms differ by 0.05 e or more.", "A Bader charge is not an oxidation state: in a salt it's usually smaller, and in an alloy it also counts how the atoms share the space.", "Our own script averages the atoms' charges, and gives any maximum of the density on a bond between two like atoms of a non-metal or metalloid to those atoms.", "The remaining notes are on the crystal's structure and ground state.", "In a crystal of molecules, the gap in r²SCAN+rVV10 was typically 35 to 45% narrower than by G₀W₀ in our tests."], "structure": {"cell": {"a": 10.431, "b": 6.857, "c": 8.105, "beta": 116.65}, "sites": [["C", "4i", 0.1355, 0, 0.4192], ["C", "4i", 0.2587, 0, 0.922], ["C", "4i", 0.3456, 0, 0.3021], ["H", "4i", 0.0195, 0, 0.3687], ["H", "4i", 0.3008, 0, 0.8209], ["H", "8j", 0.1808, 0.131, 0.5005], ["H", "8j", 0.1939, 0.1304, 0.9036], ["N", "4i", 0.4276, 0, 0.4781], ["S", "4i", 0.1597, 0, 0.2131], ["S", "4i", 0.4171, 0, 0.142]], "relaxed_in": "r²SCAN+rVV10", "starting_structure": "a measured one from the Crystallography Open Database"}, "values": {"mean_charges_e": {"C": 0.03, "H": 0.07, "N": -0.84, "S": 0.16}, "charges_of_unlike_sites_e": {"C1": -0.13, "C2": -0.17, "C3": 0.4}, "mean_basin_volumes_Å3": {"C": 9.8, "H": 6.0, "N": 14.5, "S": 24.8}}, "ground_state": {"method": "r²SCAN+rVV10", "program": "our DFT code", "energy_above_hull_meV_per_atom": 213, "magnetic_order": "none"}, "notes_on_the_results": {"notes": ["The remaining notes are on the crystal's structure and ground state.", "Its volume ends 8% smaller than in the measured structure from which it began. The calculation leaves out thermal and zero-point expansion."]}, "run_times": {"this_property": ["Our DFT code, r²SCAN+rVV10 single point with Bader charges (24 atoms, 144 k-points): 9 s on 16 vCPUs (AMD EPYC)."]}}